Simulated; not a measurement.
{"series": "Wet etching of SiH₂(OH)–PH₂, with 3 further water molecules", "what_changes": "the etchant", "about": "These values are gathered from the members' own records, and the series may have further members that aren't given here. A pair of members is compared in the methods that have both. The methods disagree on it if two put it in opposite orders, each by more than any stated margin, and it's otherwise too close to tell if one is within that margin. Signs are counted likewise. A percentage is null where the mean size is within the margin. Agreement between methods doesn't show that they're right.", "quantities": [{"quantity": "the free-energy barrier at 25 °C, in kJ/mol, as the largest rise from the separate reactants, their complex or an intermediate", "methods_and_checks": ["Each cluster is a free molecule, whose name gives the bond that breaks after a dash, or as atoms 1 and 2 of its SMILES, and one step's rate isn't a film's etch rate. The functionals' values are def2-TZVPD single points by PySCF 2.15.1, in SMD water unless another continuum is named, on B3LYP-D4's structures, which a learned potential proposed, and with B3LYP-D4's vibrations. Any CCSD(T) is Psi4 1.11's DLPNO, with MP2's correction to the basis limit and ωB97M-V's solvation. The separate reactants are the cluster alone, and the etchant with its waters, each at 1 mol/L but for water, which is pure. Every method's barrier is along the path whose top is the lowest found by ωB97M-V, though it may start from a minimum beside that path, and every method's highest free energy is on that same path, which needn't be the lowest by the other methods. These calculations missed their check against measurements. ωB97M-V's barriers are 13 kJ/mol (17%) off on average for molecules in water, and order 49 of 53 clearly different pairs rightly, but its differences are about as far off as the measured ones are large. Against films' etch rates it's 27 kJ/mol (30%) off for Si, Ge and their compounds, and 44 (54%) too low for metals' oxides. It orders only 24 of 35 clear pairs of films rightly, and wrongly makes nitride faster than silica in dilute HF, and Ge slower than Si in H₂O₂.", {"for": ["OH⁻", "H₃O⁺ (hydrolysis)", "water, helped by H₃PO₄", "water, helped by NH₃", "OH⁻ with N(CH₃)₄⁺"], "about": "Water's own path also runs in such a bath, so a barrier above water's doesn't mean that this etchant slows the step."}, {"for": ["H₃O⁺ (hydrolysis)"], "about": "H₃O⁺ has to stay beside the bond, and one of its own few waters attacks, so its barrier is probably higher than in a bath. "}, {"for": ["HF with H₃O⁺", "F⁻ with NH₄⁺", "HF₂⁻ with NH₄⁺", "OH⁻ with N(CH₃)₄⁺", "H₂O₂ with HF, as an oxidant", "H₂O₂ with F⁻, as an oxidant", "H₂O₂ with NH₃, as an oxidant", "H₂O₂ with HCl, as an oxidant", "peracetic acid with HF, as an oxidant", "H₂SO₅, as an oxidant"], "about": "The etchant's parts start together, and the cost of bringing them together from a dilute bath is left out."}, {"for": ["H₂O₂, as an oxidant", "HO₂⁻, as an oxidant", "peracetic acid, as an oxidant", "H₂O₂ with HF, as an oxidant", "H₂O₂ with F⁻, as an oxidant", "H₂O₂ with NH₃, as an oxidant", "H₂O₂ with HCl, as an oxidant", "peracetic acid with HF, as an oxidant", "H₂SO₅, as an oxidant"], "about": "In our oxidations by peroxides, ωB97M-V is on average 14 kJ/mol (about 12% of the barrier) above CCSD(T) at 100 highest saddles whose O–O is over 1.7 Å, by up to 49, but on average level with it at 292 shorter ones. So a barrier with a long O–O is probably too high, and its choice between two mechanisms with unlike O–O lengths is unreliable."}, {"for": ["H₂O₂, as an oxidant", "HO₂⁻, as an oxidant", "peracetic acid, as an oxidant", "H₂O₂ with HF, as an oxidant", "H₂O₂ with F⁻, as an oxidant", "H₂O₂ with NH₃, as an oxidant", "H₂O₂ with HCl, as an oxidant", "peracetic acid with HF, as an oxidant", "H₂SO₅, as an oxidant", "ClO⁻, as an oxidant"], "about": "The products' complex is the lowest oxidised form that was found, which may lie further steps beyond the last saddle."}, {"for": ["ClO⁻, as an oxidant"], "about": "The search sought only the transfer of the oxidant's O, and not of its Cl, which may be much faster."}], "members": [{"member": "water", "note": "Associative.", "ωB97M-V": 99.1, "PBE0-D3(BJ)": 88.8, "r²SCAN-D4": 82.8, "LC-ωPBE-D3(BJ)": 96.6, "CCSD(T)": 107.5, "ωB97M-V in C-PCM": 107.5}, {"member": "OH⁻", "note": "Associative.", "PBE0-D3(BJ)": 57.9, "r²SCAN-D4": 55.2, "LC-ωPBE-D3(BJ)": 56.9, "CCSD(T)": 65.1, "ωB97M-V in C-PCM": 54.4}, {"member": "H₃O⁺ (hydrolysis)", "note": "Direct.", "PBE0-D3(BJ)": 65.4, "r²SCAN-D4": 63.2, "LC-ωPBE-D3(BJ)": 70.6, "CCSD(T)": 79.4, "ωB97M-V in C-PCM": 73.6}, {"member": "HF", "note": "Associative.", "ωB97M-V": 54.3, "PBE0-D3(BJ)": 54.2, "r²SCAN-D4": 47.0, "LC-ωPBE-D3(BJ)": 54.2, "CCSD(T)": 67.8, "ωB97M-V in C-PCM": 62.2}, {"member": "F⁻", "note": "Associative.", "ωB97M-V": 41.4, "PBE0-D3(BJ)": 44.7, "r²SCAN-D4": 39.1, "LC-ωPBE-D3(BJ)": 57.2, "CCSD(T)": 44.6, "ωB97M-V in C-PCM": 36.9}, {"member": "HF₂⁻", "note": "Associative. Its record lists a doubt.", "ωB97M-V": 59.4, "PBE0-D3(BJ)": 54.0, "r²SCAN-D4": 49.7, "LC-ωPBE-D3(BJ)": 57.8, "CCSD(T)": 66.0, "ωB97M-V in C-PCM": 60.8}, {"member": "HF with H₃O⁺", "note": "Associative. Its zero leaves out the coming together of HF and H₃O⁺ from a dilute bath, whose free energy is +21 kJ/mol by ωB97M-V at 1 mol/L, from three waters round each.", "ωB97M-V": 52.4, "PBE0-D3(BJ)": 51.0, "r²SCAN-D4": 50.5, "LC-ωPBE-D3(BJ)": 50.8, "CCSD(T)": 60.1, "ωB97M-V in C-PCM": 56.0}, {"member": "F⁻ with NH₄⁺", "note": "Associative. Its zero leaves out the coming together of F⁻ and NH₄⁺ from a dilute bath, whose free energy is −6 kJ/mol by ωB97M-V at 1 mol/L, from three waters round each.", "ωB97M-V": 55.0, "PBE0-D3(BJ)": 54.7, "r²SCAN-D4": 53.6, "LC-ωPBE-D3(BJ)": 69.0, "CCSD(T)": 59.1, "ωB97M-V in C-PCM": 44.7}, {"member": "HF₂⁻ with NH₄⁺", "note": "Associative. Its zero leaves out the coming together of HF₂⁻ and NH₄⁺ from a dilute bath, whose free energy is +11 kJ/mol by ωB97M-V at 1 mol/L, from three waters round each.", "ωB97M-V": 58.6, "PBE0-D3(BJ)": 53.6, "LC-ωPBE-D3(BJ)": 55.2, "CCSD(T)": 65.8, "ωB97M-V in C-PCM": 61.9}, {"member": "water, helped by H₃PO₄", "note": "Associative.", "ωB97M-V": 79.8, "PBE0-D3(BJ)": 72.1, "r²SCAN-D4": 67.1, "LC-ωPBE-D3(BJ)": 65.6, "ωB97M-V in C-PCM": 83.3}, {"member": "water, helped by NH₃", "note": "Associative.", "ωB97M-V": 52.0, "PBE0-D3(BJ)": 44.0, "r²SCAN-D4": 43.3, "LC-ωPBE-D3(BJ)": 49.6, "CCSD(T)": 59.9, "ωB97M-V in C-PCM": 51.5}, {"member": "OH⁻ with N(CH₃)₄⁺", "note": "Associative. Its zero leaves out the coming together of C₄H₁₂N⁺ and OH⁻ from a dilute bath, whose free energy is +6 kJ/mol by ωB97M-V at 1 mol/L, from three waters round each.", "ωB97M-V": 53.3, "PBE0-D3(BJ)": 57.6, "r²SCAN-D4": 55.3, "LC-ωPBE-D3(BJ)": 55.4, "ωB97M-V in C-PCM": 51.4}, {"member": "NH₂O⁻", "note": "Associative.", "ωB97M-V": 33.7, "PBE0-D3(BJ)": 35.2, "r²SCAN-D4": 32.8, "LC-ωPBE-D3(BJ)": 33.4, "CCSD(T)": 37.8, "ωB97M-V in C-PCM": 38.1}, {"member": "H₂O₂, as an oxidant", "note": "Oxidation in several steps.", "ωB97M-V": 106.1, "PBE0-D3(BJ)": 87.7, "LC-ωPBE-D3(BJ)": 125.2, "CCSD(T)": 96.5, "ωB97M-V in C-PCM": 102.6}, {"member": "HO₂⁻, as an oxidant", "note": "Oxidation in several steps.", "ωB97M-V": 47.8, "PBE0-D3(BJ)": 41.8, "r²SCAN-D4": 36.8, "LC-ωPBE-D3(BJ)": 74.9, "CCSD(T)": 40.1, "ωB97M-V in C-PCM": 44.7}, {"member": "peracetic acid, as an oxidant", "note": "Oxidation in several steps. Its record lists a doubt.", "ωB97M-V": 93.5, "PBE0-D3(BJ)": 74.1, "r²SCAN-D4": 46.6, "LC-ωPBE-D3(BJ)": 110.4, "ωB97M-V in C-PCM": 92.1}, {"member": "H₂O₂ with HF, as an oxidant", "note": "Oxidation in several steps. Its zero leaves out the coming together of HF and H₂O₂ from a dilute bath, whose free energy is +10 kJ/mol by ωB97M-V at 1 mol/L, from three waters round each.", "ωB97M-V": 95.9, "PBE0-D3(BJ)": 80.5, "r²SCAN-D4": 48.8, "LC-ωPBE-D3(BJ)": 112.4, "CCSD(T)": 85.4, "ωB97M-V in C-PCM": 93.6}, {"member": "H₂O₂ with F⁻, as an oxidant", "note": "Oxidation in several steps. Its zero leaves out the coming together of F⁻ and H₂O₂ from a dilute bath, whose free energy is −6 kJ/mol by ωB97M-V at 1 mol/L, from three waters round each.", "ωB97M-V": 98.2, "PBE0-D3(BJ)": 77.9, "LC-ωPBE-D3(BJ)": 119.8, "CCSD(T)": 87.8, "ωB97M-V in C-PCM": 85.7}, {"member": "H₂O₂ with NH₃, as an oxidant", "note": "Oxidation in several steps. Its zero leaves out the coming together of NH₃ and H₂O₂ from a dilute bath, whose free energy is +3 kJ/mol by ωB97M-V at 1 mol/L, from three waters round each.", "ωB97M-V": 55.0, "PBE0-D3(BJ)": 51.8, "r²SCAN-D4": 43.6, "LC-ωPBE-D3(BJ)": 73.5, "CCSD(T)": 55.8, "ωB97M-V in C-PCM": 56.4}, {"member": "H₂O₂ with HCl, as an oxidant", "note": "Oxidation in several steps. Its zero leaves out the coming together of Cl⁻, H₃O⁺ and H₂O₂ from a dilute bath, whose free energy is +42 kJ/mol by ωB97M-V at 1 mol/L, from three waters round each.", "ωB97M-V": 98.8, "PBE0-D3(BJ)": 82.2, "LC-ωPBE-D3(BJ)": 113.5, "CCSD(T)": 87.0, "ωB97M-V in C-PCM": 98.6}, {"member": "peracetic acid with HF, as an oxidant", "note": "Oxidation in several steps. Its zero leaves out the coming together of C₂H₄O₃ and HF from a dilute bath, whose free energy is +7 kJ/mol by ωB97M-V at 1 mol/L, from three waters round each. Its record lists a doubt.", "ωB97M-V": 89.7, "LC-ωPBE-D3(BJ)": 100.9, "ωB97M-V in C-PCM": 95.8}, {"member": "H₂SO₅, as an oxidant", "note": "Oxidation in several steps. Its zero leaves out the coming together of HSO₅⁻ and H₃O⁺ from a dilute bath, whose free energy is +20 kJ/mol by ωB97M-V at 1 mol/L, from three waters round each. Its record lists a doubt.", "ωB97M-V": 88.7, "PBE0-D3(BJ)": 65.0, "r²SCAN-D4": 41.7, "LC-ωPBE-D3(BJ)": 101.3, "ωB97M-V in C-PCM": 88.0}, {"member": "ClO⁻, as an oxidant", "note": "Oxidation in several steps.", "ωB97M-V": 47.9, "PBE0-D3(BJ)": 37.8, "LC-ωPBE-D3(BJ)": 66.3, "CCSD(T)": 43.1, "ωB97M-V in C-PCM": 41.9}]}, {"quantity": "the path's highest free energy above the separate reactants at 25 °C, in kJ/mol", "methods_and_checks": ["Each cluster is a free molecule, whose name gives the bond that breaks after a dash, or as atoms 1 and 2 of its SMILES, and one step's rate isn't a film's etch rate. The functionals' values are def2-TZVPD single points by PySCF 2.15.1, in SMD water unless another continuum is named, on B3LYP-D4's structures, which a learned potential proposed, and with B3LYP-D4's vibrations. Any CCSD(T) is Psi4 1.11's DLPNO, with MP2's correction to the basis limit and ωB97M-V's solvation. The separate reactants are the cluster alone, and the etchant with its waters, each at 1 mol/L but for water, which is pure. Every method's barrier is along the path whose top is the lowest found by ωB97M-V, though it may start from a minimum beside that path, and every method's highest free energy is on that same path, which needn't be the lowest by the other methods. These calculations missed their check against measurements. ωB97M-V's barriers are 13 kJ/mol (17%) off on average for molecules in water, and order 49 of 53 clearly different pairs rightly, but its differences are about as far off as the measured ones are large. Against films' etch rates it's 27 kJ/mol (30%) off for Si, Ge and their compounds, and 44 (54%) too low for metals' oxides. It orders only 24 of 35 clear pairs of films rightly, and wrongly makes nitride faster than silica in dilute HF, and Ge slower than Si in H₂O₂.", {"for": ["OH⁻", "H₃O⁺ (hydrolysis)", "water, helped by H₃PO₄", "water, helped by NH₃", "OH⁻ with N(CH₃)₄⁺"], "about": "Water's own path also runs in such a bath, so a barrier above water's doesn't mean that this etchant slows the step."}, {"for": ["H₃O⁺ (hydrolysis)"], "about": "H₃O⁺ has to stay beside the bond, and one of its own few waters attacks, so its barrier is probably higher than in a bath. "}, {"for": ["HF with H₃O⁺", "F⁻ with NH₄⁺", "HF₂⁻ with NH₄⁺", "OH⁻ with N(CH₃)₄⁺", "H₂O₂ with HF, as an oxidant", "H₂O₂ with F⁻, as an oxidant", "H₂O₂ with NH₃, as an oxidant", "H₂O₂ with HCl, as an oxidant", "peracetic acid with HF, as an oxidant", "H₂SO₅, as an oxidant"], "about": "The etchant's parts start together, and the cost of bringing them together from a dilute bath is left out."}, {"for": ["H₂O₂, as an oxidant", "HO₂⁻, as an oxidant", "peracetic acid, as an oxidant", "H₂O₂ with HF, as an oxidant", "H₂O₂ with F⁻, as an oxidant", "H₂O₂ with NH₃, as an oxidant", "H₂O₂ with HCl, as an oxidant", "peracetic acid with HF, as an oxidant", "H₂SO₅, as an oxidant"], "about": "In our oxidations by peroxides, ωB97M-V is on average 14 kJ/mol (about 12% of the barrier) above CCSD(T) at 100 highest saddles whose O–O is over 1.7 Å, by up to 49, but on average level with it at 292 shorter ones. So a barrier with a long O–O is probably too high, and its choice between two mechanisms with unlike O–O lengths is unreliable."}, {"for": ["H₂O₂, as an oxidant", "HO₂⁻, as an oxidant", "peracetic acid, as an oxidant", "H₂O₂ with HF, as an oxidant", "H₂O₂ with F⁻, as an oxidant", "H₂O₂ with NH₃, as an oxidant", "H₂O₂ with HCl, as an oxidant", "peracetic acid with HF, as an oxidant", "H₂SO₅, as an oxidant", "ClO⁻, as an oxidant"], "about": "The products' complex is the lowest oxidised form that was found, which may lie further steps beyond the last saddle."}, {"for": ["ClO⁻, as an oxidant"], "about": "The search sought only the transfer of the oxidant's O, and not of its Cl, which may be much faster."}], "members": [{"member": "water", "ωB97M-V": 99.1, "PBE0-D3(BJ)": 88.8, "r²SCAN-D4": 82.8, "LC-ωPBE-D3(BJ)": 96.6, "CCSD(T)": 107.5, "ωB97M-V in C-PCM": 107.5}, {"member": "OH⁻", "ωB97M-V": 44.2, "PBE0-D3(BJ)": 45.2, "r²SCAN-D4": 37.2, "LC-ωPBE-D3(BJ)": 50.2, "CCSD(T)": 49.2, "ωB97M-V in C-PCM": 36.8}, {"member": "H₃O⁺ (hydrolysis)", "PBE0-D3(BJ)": 65.4, "r²SCAN-D4": 63.2, "LC-ωPBE-D3(BJ)": 70.6, "CCSD(T)": 79.4, "ωB97M-V in C-PCM": 73.6}, {"member": "HF", "ωB97M-V": 54.3, "PBE0-D3(BJ)": 54.2, "r²SCAN-D4": 47.0, "LC-ωPBE-D3(BJ)": 54.2, "CCSD(T)": 67.8, "ωB97M-V in C-PCM": 62.2}, {"member": "F⁻", "ωB97M-V": 41.4, "PBE0-D3(BJ)": 44.7, "r²SCAN-D4": 39.1, "LC-ωPBE-D3(BJ)": 57.2, "CCSD(T)": 44.6, "ωB97M-V in C-PCM": 36.9}, {"member": "HF₂⁻", "ωB97M-V": 59.4, "PBE0-D3(BJ)": 54.0, "r²SCAN-D4": 49.7, "LC-ωPBE-D3(BJ)": 57.8, "CCSD(T)": 66.0, "ωB97M-V in C-PCM": 60.8}, {"member": "HF with H₃O⁺", "ωB97M-V": 52.4, "PBE0-D3(BJ)": 51.0, "r²SCAN-D4": 50.5, "LC-ωPBE-D3(BJ)": 50.8, "CCSD(T)": 60.1, "ωB97M-V in C-PCM": 56.0}, {"member": "F⁻ with NH₄⁺", "ωB97M-V": 55.0, "PBE0-D3(BJ)": 54.7, "r²SCAN-D4": 53.6, "LC-ωPBE-D3(BJ)": 69.0, "CCSD(T)": 59.1, "ωB97M-V in C-PCM": 44.7}, {"member": "HF₂⁻ with NH₄⁺", "ωB97M-V": 58.6, "PBE0-D3(BJ)": 53.6, "LC-ωPBE-D3(BJ)": 55.2, "CCSD(T)": 65.8, "ωB97M-V in C-PCM": 61.9}, {"member": "water, helped by H₃PO₄", "ωB97M-V": 79.8, "PBE0-D3(BJ)": 72.1, "r²SCAN-D4": 67.1, "LC-ωPBE-D3(BJ)": 65.6, "ωB97M-V in C-PCM": 83.3}, {"member": "water, helped by NH₃", "ωB97M-V": 52.0, "PBE0-D3(BJ)": 44.0, "r²SCAN-D4": 43.3, "LC-ωPBE-D3(BJ)": 49.6, "CCSD(T)": 59.9, "ωB97M-V in C-PCM": 51.5}, {"member": "OH⁻ with N(CH₃)₄⁺", "ωB97M-V": 33.5, "PBE0-D3(BJ)": 37.2, "r²SCAN-D4": 32.8, "LC-ωPBE-D3(BJ)": 38.7, "ωB97M-V in C-PCM": 24.2}, {"member": "NH₂O⁻", "ωB97M-V": 22.3, "PBE0-D3(BJ)": 20.5, "r²SCAN-D4": 16.7, "LC-ωPBE-D3(BJ)": 25.6, "CCSD(T)": 25.5, "ωB97M-V in C-PCM": 19.7}, {"member": "H₂O₂, as an oxidant", "ωB97M-V": 106.1, "PBE0-D3(BJ)": 87.7, "LC-ωPBE-D3(BJ)": 125.2, "CCSD(T)": 96.5, "ωB97M-V in C-PCM": 102.6}, {"member": "HO₂⁻, as an oxidant", "ωB97M-V": 47.2, "PBE0-D3(BJ)": 36.1, "r²SCAN-D4": 29.3, "LC-ωPBE-D3(BJ)": 74.9, "CCSD(T)": 37.8, "ωB97M-V in C-PCM": 38.5}, {"member": "peracetic acid, as an oxidant", "ωB97M-V": 93.5, "PBE0-D3(BJ)": 74.1, "r²SCAN-D4": 46.4, "LC-ωPBE-D3(BJ)": 110.4, "ωB97M-V in C-PCM": 92.1}, {"member": "H₂O₂ with HF, as an oxidant", "ωB97M-V": 95.9, "PBE0-D3(BJ)": 80.5, "r²SCAN-D4": 48.8, "LC-ωPBE-D3(BJ)": 112.4, "CCSD(T)": 85.4, "ωB97M-V in C-PCM": 93.6}, {"member": "H₂O₂ with F⁻, as an oxidant", "ωB97M-V": 98.2, "PBE0-D3(BJ)": 77.9, "LC-ωPBE-D3(BJ)": 119.8, "CCSD(T)": 87.8, "ωB97M-V in C-PCM": 85.7}, {"member": "H₂O₂ with NH₃, as an oxidant", "ωB97M-V": 55.0, "PBE0-D3(BJ)": 51.8, "r²SCAN-D4": 43.6, "LC-ωPBE-D3(BJ)": 73.5, "CCSD(T)": 55.8, "ωB97M-V in C-PCM": 56.4}, {"member": "H₂O₂ with HCl, as an oxidant", "ωB97M-V": 98.8, "PBE0-D3(BJ)": 82.2, "LC-ωPBE-D3(BJ)": 113.5, "CCSD(T)": 87.0, "ωB97M-V in C-PCM": 98.6}, {"member": "peracetic acid with HF, as an oxidant", "ωB97M-V": 89.7, "LC-ωPBE-D3(BJ)": 100.9, "ωB97M-V in C-PCM": 95.8}, {"member": "H₂SO₅, as an oxidant", "ωB97M-V": 88.7, "PBE0-D3(BJ)": 65.0, "r²SCAN-D4": 41.7, "LC-ωPBE-D3(BJ)": 101.3, "ωB97M-V in C-PCM": 88.0}, {"member": "ClO⁻, as an oxidant", "ωB97M-V": 47.9, "PBE0-D3(BJ)": 37.8, "LC-ωPBE-D3(BJ)": 66.3, "CCSD(T)": 43.1, "ωB97M-V in C-PCM": 41.9}]}, {"quantity": "the free energy of the whole reaction with the neutral reagent, between separate molecules with no explicit water at 25 °C, in kJ/mol", "methods_and_checks": ["Each cluster is a free molecule, whose name gives the bond that breaks after a dash, or as atoms 1 and 2 of its SMILES, and one step's rate isn't a film's etch rate. The functionals' values are def2-TZVPD single points by PySCF 2.15.1, in SMD water unless another continuum is named, on B3LYP-D4's structures, which a learned potential proposed, and with B3LYP-D4's vibrations. Any CCSD(T) is Psi4 1.11's DLPNO, with MP2's correction to the basis limit and ωB97M-V's solvation. The separate reactants are the cluster alone, and the etchant with its waters, each at 1 mol/L but for water, which is pure.", "Against eight measured equilibria, ωB97M-V's net reactions are 28 kJ/mol (109%) too favourable for the four in which HF replaces a borate's OH, and 6 (47%) off on average for the rest.", {"for": ["HF"], "about": "Against the NBS tables (Wagman et al., J. Phys. Chem. Ref. Data 11, Suppl. 2, 1982), ωB97M-V in SMD hydrates a lone HF 14 kJ/mol (43%) too weakly, and a water 4 kJ/mol (16%) too strongly, which by itself makes the side with HF too high."}], "members": [{"member": "water", "ωB97M-V": -88.4, "PBE0-D3(BJ)": -72.6, "r²SCAN-D4": -83.2, "LC-ωPBE-D3(BJ)": -79.0, "CCSD(T)": -85.4, "ωB97M-V in C-PCM": -93.8}, {"member": "HF", "ωB97M-V": -122.3, "PBE0-D3(BJ)": -104.7, "r²SCAN-D4": -118.5, "LC-ωPBE-D3(BJ)": -111.8, "CCSD(T)": -119.6, "ωB97M-V in C-PCM": -125.1}, {"member": "H₂O₂, as an oxidant", "ωB97M-V": -398.9, "PBE0-D3(BJ)": -376.8, "r²SCAN-D4": -383.6, "LC-ωPBE-D3(BJ)": -389.7, "CCSD(T)": -404.4, "ωB97M-V in C-PCM": -402.4}, {"member": "peracetic acid, as an oxidant", "ωB97M-V": -402.3, "PBE0-D3(BJ)": -377.8, "r²SCAN-D4": -377.5, "LC-ωPBE-D3(BJ)": -394.1, "CCSD(T)": -405.0, "ωB97M-V in C-PCM": -403.8}, {"member": "H₂SO₅, as an oxidant", "ωB97M-V": -421.1, "PBE0-D3(BJ)": -398.9, "r²SCAN-D4": -398.2, "LC-ωPBE-D3(BJ)": -415.5, "CCSD(T)": -424.2, "ωB97M-V in C-PCM": -423.6}], "agreement": {"margin": 4.0, "all methods": {"on_each_member's_sign": {"agree": 5, "disagree": 0}, "on_each_pair's_order": {"agree": 9, "disagree": 1}}, "PBE0-D3(BJ) against ωB97M-V": {"on_each_member's_sign": {"agree": 5, "disagree": 0}, "on_each_pair's_order": {"agree": 9, "disagree": 0, "too_close_to_tell": 1}, "mean_difference": 20.4, "mean_absolute_difference_as_percent_of_the_mean_size": 7.1, "mean_absolute_difference_in_changes_between_members_as_percent_of_their_mean_size": 2.3}, "r²SCAN-D4 against ωB97M-V": {"on_each_member's_sign": {"agree": 5, "disagree": 0}, "on_each_pair's_order": {"agree": 9, "disagree": 0, "too_close_to_tell": 1}, "mean_difference": 14.4, "mean_absolute_difference_as_percent_of_the_mean_size": 5.0, "mean_absolute_difference_in_changes_between_members_as_percent_of_their_mean_size": 6.3}, "LC-ωPBE-D3(BJ) against ωB97M-V": {"on_each_member's_sign": {"agree": 5, "disagree": 0}, "on_each_pair's_order": {"agree": 9, "disagree": 0, "too_close_to_tell": 1}, "mean_difference": 8.58, "mean_absolute_difference_as_percent_of_the_mean_size": 3.0, "mean_absolute_difference_in_changes_between_members_as_percent_of_their_mean_size": 1.2}, "CCSD(T) against ωB97M-V": {"on_each_member's_sign": {"agree": 5, "disagree": 0}, "on_each_pair's_order": {"agree": 9, "disagree": 0, "too_close_to_tell": 1}, "mean_difference": -1.12, "mean_absolute_difference_as_percent_of_the_mean_size": 1.2, "mean_absolute_difference_in_changes_between_members_as_percent_of_their_mean_size": 2.4}, "ωB97M-V in C-PCM against ωB97M-V": {"on_each_member's_sign": {"agree": 5, "disagree": 0}, "on_each_pair's_order": {"agree": 9, "disagree": 0, "too_close_to_tell": 1}, "mean_difference": -3.14, "mean_absolute_difference_as_percent_of_the_mean_size": 1.1, "mean_absolute_difference_in_changes_between_members_as_percent_of_their_mean_size": 0.9}}}]}